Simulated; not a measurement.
{"material": "amorphous Hf₀.₆Sc₀.₄O₁.₈ on Si", "family": "amorphous insulators on silicon, germanium and other cubic channels", "design": {"channel": "Si", "host": "Hf", "guest": "Sc", "share": 0.4, "nitrogen": 0}, "what": "band alignment of amorphous Hf₀.₆Sc₀.₄O₁.₈ and Si(001), as the mean of 10 stacks", "method": "A stack is periodic, with two abrupt interfaces on Si(001), and has no native oxide, interlayer, hydrogen or fixed charge. The insulator has just enough extra anions to take the electrons of the faces' cut bonds. The insulator was melted and quenched between the faces by the learned potential PET-MAD, with every mass set to 25 u, under restraints that keep the channel whole, its back bonds free of anions, the anions apart and the film unpolarised. Then r²SCAN relaxed it for up to about eight steps at one k-point, with the channel's inner planes held, and lined up the two sides by the potentials at their atoms. The insulator's edges are medians over 6 cells of the glass alone, which PET-MAD quenched and r²SCAN relaxed. They are from PBE0 with 1/ε∞ of exact exchange, in one snapshot of PET-MAD's zero-point and 300 K vibrations. The channel's edges are HSE06's at r²SCAN's lattice, with the valence edge raised as spin–orbit coupling raises r²SCAN's. The code is our DFT code, but for the channel's lattice and spin–orbit shift and the glass's ε∞, which are VASP's. The optical permittivity is from r²SCAN in VASP.", "check_against_measurements": {"summary": "This method failed its check, against internal photoemission from one group on 12 channels and photoemission from seven groups on silicon. Between channels, a change in the insulator's conduction edge over the channel's valence edge was 0.68 eV off (root mean square), where 0.5 was allowed and predicting no change gives 0.70. A change of insulator was 0.69 eV off for electrons, against 0.64, and 0.87 for holes, against 0.92. Without silica, both were about twice as far off as predicting no change. Against internal photoemission, the conduction edges of insulators other than silica lay 0.5 eV too low on silicon, on average, and 0.5 eV too high on germanium. Barriers for holes were 0.7 eV too high on average, and Al₂O₃'s and HfO₂'s on silicon 0.9 to 2.3 eV too high. Nine of the alloy channels weren't compared, SiGe among them. The channel's gap, which the barrier for electrons subtracts, is unchecked, as are the density, the permittivity and the bonds.", "properties": {}}, "caveats": ["The potential feels no long-range field, and it sets where the ions near the interface end up, and so the interface's dipole. Melting eight pairs again in r²SCAN moved their mean barriers by up to 0.7 eV, and the standard errors leave that out.", "A stack has a gap if r²SCAN gives it over 0.3 eV at its one k-point. The others are averaged in, and the mean is unsound if they are the majority.", "By our own rule, a cell is partly crystallised if its cations' strongest Bragg peak is over half a perfect crystal's. Glassy ones have 0.15 to 0.4 of it, and some lie between.", "The hybrid's gaps of these glasses can miss those of real films by about 2 eV either way. Silica's is 9.9 eV against a measured 8.9 (Afanas'ev and Stesmans, 2000)."], "against_photoemission": "This very pair wasn't compared. In the check's HfO₂ on Si, the insulator's conduction edge over the channel's valence edge is 0.65 eV below the median of 3 series of measurements (whose values span 0.1 eV), and the barrier for holes is 1.12 eV above the median of 6 series of measurements (whose values span 0.6 eV). In the check's Hf₀.₇Si₀.₃O₂ on Si, the insulator's conduction edge over the channel's valence edge is 0.37 eV below the median of 2 series of measurements (whose values span 0.5 eV), and the barrier for holes is 1.20 eV above the median of 2 series of measurements (whose values span 0.6 eV). In the check's Hf₀.₉Si₀.₁O₂ on Si, the insulator's conduction edge over the channel's valence edge is 0.25 eV below one group's measured value, and the barrier for holes is 0.63 eV above one group's measured value. This design may miss by another amount.", "percent_of_stacks_with_a_gap": 100.0, "channel_gap_ev": 1.117, "values": {"electron_barrier_ev": 1.491, "hole_barrier_ev": 3.466, "insulator_gap_ev": 6.074, "density_g_cm3": 7.008, "optical_permittivity": 4.088}, "standard_errors_of_sampling": {"electron_barrier_ev": 0.099, "hole_barrier_ev": 0.105, "insulator_gap_ev": 0.075, "density_g_cm3": 0.077, "optical_permittivity": 0.038}, "standard_deviation_between_stacks_ev": 0.289, "with_the_glass_edges_from": {"r2scan": {"electron_barrier_ev": 0.809, "hole_barrier_ev": 2.53}, "hse06": {"electron_barrier_ev": 1.298, "hole_barrier_ev": 3.223}, "dielectric_dependent_pbe0_at_rest": {"electron_barrier_ev": 1.643, "hole_barrier_ev": 3.566}}, "partly_crystallised_but_counted_with_the_rest": {"stacks": "0 of 10", "cells_of_the_glass": "0 of 6"}, "definitions": "The barrier for holes is the channel's valence edge less the insulator's, and that for electrons is the insulator's conduction edge less the channel's. By our own rule, the glass's valence edge passes over one filled level for every 20 anions, which in oxides usually puts it 0.2 to 0.7 eV under the highest, and with nitrogen can put it further. Its conduction edge passes over up to as many empty levels that are spread over fewer than ten atoms.", "run_times": ["r²SCAN and HSE06 on the channel's crystal in our DFT code (8 atoms): 26 s on 16 vCPUs (Intel Xeon).", "melt, quench and vibrations of the glass with PET-MAD, 6 runs (98 atoms): 1,134 to 1,281 s each on 4 vCPUs (Intel Xeon).", "r²SCAN relaxation of the glass in our DFT code, 6 runs (98 atoms): 154 to 332 s each on 16 vCPUs (AMD EPYC, Intel Xeon).", "levels of the glass in our DFT code, once with HSE06 and twice with dielectric-dependent PBE0, 6 runs (98 atoms): 350 to 711 s each on 16 vCPUs (AMD EPYC, Intel Xeon).", "melt and quench of the insulator on the channel with PET-MAD, 10 runs (216 atoms): 614 to 1,482 s each on 16 vCPUs (AMD EPYC, Intel Xeon).", "r²SCAN relaxation of the stack in our DFT code, 10 runs (216 atoms): 153 to 453 s each on 16 vCPUs (AMD EPYC, Intel Xeon)."]}